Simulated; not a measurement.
{"formula": "LaYGa3", "space_group": "Cmcm", "property": "relaxed structure and formation energy", "method": {"name": "r²SCAN", "program": "dft", "known_error": "On alloys and other crystals with few anions or none in our tests, it missed measured formation enthalpies by 0.05 eV per atom and volumes by 1.5% on average. Its competing phases and elements may have used one too. Put on one zero, their energies agreed within 0.13 meV per atom in nine of ten, but about one magnetic run in fifty ended in another state."}, "notes": ["A learned potential took the relaxation's first steps, and DFT finished it. No distortion of lower symmetry was looked for, except any that an order of spins or orbitals brings, so the crystal may be unstable against one.", "The hull is built from a list of measured and predicted phases of these elements, in the same method. Most of those were relaxed by a learned potential and then loosely by DFT, which in a few left the potential's cell as it was.", "In our tests the cohesive energies of 22 transition metals missed by 0.4 eV per atom on average, and a compound carries its elements' errors in proportion.", "The states at the Fermi level are averaged over about 0.1 eV.", "A label such as Ga1 counts that element's sites, in the structure's order.", "Our list of phases has no other structure of this formula, so none was compared."], "structure": {"cell": {"a": 4.429, "b": 25.72, "c": 4.206}, "sites": [["La", "4c", 0, 0.0746, 0.25], ["Y", "4c", 0, 0.7969, 0.25], ["Ga", "4c", 0, 0.3784, 0.25], ["Ga", "4c", 0, 0.4756, 0.25], ["Ga", "4c", 0, 0.678, 0.25]], "relaxed_in": "r²SCAN", "before_relaxation": {"source": "a calculated one from the Alexandria database", "space_group": "Cmcm", "cell": {"a": 4.396, "b": 25.904, "c": 4.245}, "sites": [["La", "4c", 0, 0.0744, 0.25], ["Y", "4c", 0, 0.7963, 0.25], ["Ga", "4c", 0, 0.3784, 0.25], ["Ga", "4c", 0, 0.4756, 0.25], ["Ga", "4c", 0, 0.6782, 0.25]]}}, "values": {"formation_energy_eV_per_atom": -0.793, "energy_above_hull_meV_per_atom": 5, "cohesive_energy_eV_per_atom": 4.11, "band_gap_eV": 0.0, "states_at_fermi_level_per_eV_per_atom": 0.39, "unenhanced_sommerfeld_coefficient_mJ_per_K2_per_mol_of_atoms": 0.92, "density_g_per_cm3": 6.06, "volume_Å3_per_atom": 23.96, "magnetic_order": "none", "dimensions_of_bonding": 3, "is_polar": false, "nearest_neighbours_Å": {"Ga–Ga": 2.45, "Y–Ga": 3.05, "La–Ga": 3.28}, "neighbours": {"La": "12 Ga at 3.28 to 3.46 Å and 2 Y at 3.92 Å", "Y": "7 Ga (2 at 3.05, 1 at 3.06 and 4 at 3.12 Å), 4 Y at 3.89 Å and 2 La at 3.92 Å", "Ga1": "3 Ga (1 at 2.50 and 2 at 2.55 Å), 2 Y at 3.05 Å and 4 La at 3.28 Å", "Ga2": "3 Ga (2 at 2.45 and 1 at 2.50 Å) and 6 La (4 at 3.32 and 2 at 3.37 Å)", "Ga3": "2 Ga at 2.55 Å (111° apart), 5 Y (1 at 3.06 and 4 at 3.12 Å) and 2 La at 3.46 Å"}, "lowest_mixture_of_other_formulas": [{"formula": "LaGa2", "space_group": "P6/mmm", "share_of_atoms": 0.6, "formation_energy_eV_per_atom": -0.819, "structure_is_from": "the Materials Project"}, {"formula": "YGa", "space_group": "Cmcm", "share_of_atoms": 0.4, "formation_energy_eV_per_atom": -0.764, "structure_is_from": "the Materials Project"}], "energy_above_that_mixture_meV_per_atom": 5}, "notes_on_the_results": {"notes": ["The formation energy is relative to double hcp La, hcp Y (ferromagnetic in r²SCAN, unlike the real metal; the moments lower it by about 40 meV per atom) and α-Ga.", "The relaxed crystal is itself among the listed phases, one from Alexandria.", "No lower state came from starting with parallel or opposed spins."]}, "run_times": {"relaxation_and_ground_state": ["The learned potential PET-MAD, first guess at the structure, which DFT may not use (10 atoms): 14 s on 4 vCPUs (AMD EPYC).", "r²SCAN single point, 10 runs (10 atoms): from 11 s (144 k-points, light settings) to 32 s (144 k-points, spin-polarised, light settings) on 4 vCPUs (AMD EPYC), summing to 3.8 min.", "r²SCAN single point, 4 runs (20 atoms, spin-polarised, light settings): from 17 s (100 k-points) to 28 s (98 k-points) on 16 vCPUs (AMD EPYC), summing to 91 s.", "r²SCAN relaxation (10 atoms, 144 k-points, 5 steps): 12 s on 16 vCPUs (AMD EPYC).", "r²SCAN single point with band energies (10 atoms, 196 k-points, bands at 177 k-points): 21 s on 16 vCPUs (AMD EPYC).", "Together these used 49 vCPU-minutes."]}}